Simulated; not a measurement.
{"formula": "Hg2Sn3S8", "space_group": "C2/m", "property": "orbital make-up of the electronic states", "method": {"name": "r²SCAN+rVV10, with Löwdin's projections of the states", "program": "our DFT code", "known_error": "In our tests on 61 crystals, our DFT code and VASP agreed within 0.05 eV on a centre and 1 point on a share nine times in ten, but another choice of orbitals often changes a share by 10 to 60% of itself, and typically moves a centre by 0.1 eV, or by 0.3 for an early metal's d and 0.7 for a metal's p."}, "notes": ["Our DFT code projects the states on free atoms' orbitals, made orthogonal by Löwdin's method, and our own script averages over energy, so counts and shares are approximate.", "A shell's centre is the mean energy of the middle 80% of its filled states, over all its element's atoms, and its marks are the means around their 10% and 90% points. Its count includes its share of the bonds, so a formally empty shell has one too.", "Energies are from the valence-band top, and states are counted down to −17 eV. A shell may have gaps between its marks, so its centre is a mean and needn't be a level. Weight in a distant band can pull a mark far out, and the centre too.", "The shares of the highest filled and the lowest empty state are means over any states that are degenerate with them. Those within 0.3 eV can differ, since a flatter band nearby can outweigh that state.", "The rest of the states lies in shells that aren't named, such as most elements' outer s, or in no orbital, as between the atoms. Most metals' empty p shells aren't projected on, so their neighbours' counts and shares take in part of that weight.", "These states are calculated without spin–orbit coupling, which would split Hg 5d and Sn 5p.", "The remaining notes are on the crystal's structure and ground state.", "Without spin–orbit coupling, a narrow gap in r²SCAN+rVV10 of a compound of Sb, Te, Hg or Tl can be too wide as well as too narrow."], "values": {"filled_shells": {"Hg 5d": {"electrons_per_atom": 9.9, "centre_eV": -6.35, "lower_mark_eV": -7.0, "upper_mark_eV": -4.7}, "Sn 5s": {"electrons_per_atom": 1.2, "centre_eV": -7.84, "lower_mark_eV": -13.6, "upper_mark_eV": -4.8}, "Sn 5p": {"electrons_per_atom": 2.0, "centre_eV": null, "lower_mark_eV": null, "upper_mark_eV": -2.0}, "S 3p": {"electrons_per_atom": 4.7, "centre_eV": -2.2, "lower_mark_eV": -5.8, "upper_mark_eV": -0.5}}, "shares_within_0.3_eV_of_the_valence_band_top_percent": {"S 3p": 93, "Hg 5d": 3, "Sn 5p": 1, "the rest": 3}, "shares_within_0.3_eV_of_the_conduction_band_bottom_percent": {"S 3p": 36, "Sn 5s": 36, "Sn 5p": 1, "Hg 5d": 1, "the rest": 26}, "shares_of_the_highest_filled_state_percent": {"S 3p": 91, "Hg 5d": 5, "Sn 5p": 1, "the rest": 3}, "shares_of_the_lowest_empty_state_percent": {"Sn 5s": 38, "S 3p": 29, "the rest": 32}}, "structure": {"cell": {"a": 12.997, "b": 7.586, "c": 6.511, "beta": 110.62}, "sites": [["Hg", "4i", 0.3652, 0, 0.9049], ["Sn", "2a", 0, 0, 0], ["Sn", "4h", 0, 0.2539, 0.5], ["S", "4i", 0.1179, 0, 0.7526], ["S", "4i", 0.3713, 0, 0.2889], ["S", "8j", 0.124, 0.2192, 0.2745]], "relaxed_in": "r²SCAN+rVV10", "starting_structure": "a calculated one from the Alexandria database"}, "ground_state": {"method": "r²SCAN+rVV10", "program": "our DFT code", "energy_above_hull_meV_per_atom": 29, "magnetic_order": "none"}, "notes_on_the_results": {"notes": ["Part of Sn 5p lies far down, among the s bands, which pull its lower mark down to −12.9 eV, and can pull its centre too, which comes out at −5.92 eV, so neither is given as a value."]}, "run_times": {"this_property": ["Our DFT code, r²SCAN+rVV10 single point with density of states (13 atoms, 4×4×4 k-mesh, 9×9×9 k-mesh for the density of states): 39 s on 16 vCPUs (Intel Xeon)."]}}